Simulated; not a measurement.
{"film": "amorphous InGaZnO₄", "defect": "one added H", "method": "Plane-wave PAW DFT in VASP 6.6.1, with the potentials In_d, Ga_d_GW, Zn, O and H, at 450 eV, in a periodic amorphous cell of about 72 metal atoms, made self-consistent at the one k-point (¼, ¼, ¼). Each run begins with a rough one in PBEsol, which in a charged cell gives a BRMIX warning, as it starts from neutral atoms. Every run is a single point at a structure that r²SCAN relaxed in our DFT code, in a cell that a learned potential had quenched. A defect's structure is a minimum from a search about one site. It needn't be the lowest there, nor its charge the stable one. The cell has one defect for about 100 O, and a uniform background cancels any charge. Its O are matched to the perfect film's by the least movement, which also names any vacant site, and a distance from the defect is from the nearest of that site and its H. r²SCAN and LAK are meta-GGAs, and HSE06 is a screened hybrid. A shift is a core electron's binding energy, as XPS sees it, less its element's mean in the perfect cell. An initial-state shift has no hole, and is that of the depth of r²SCAN's 1s level, for the metals too. A shift with the hole comes from the cost in total energy of taking an electron from one atom's O 1s, In 3d, Ga 2p or Zn 2p shell and out of the cell, while the valence electrons relax, without spin, and the atoms and the other core electrons are held. That cost less the 1s level's depth is set against its mean over eight O, or two atoms of that metal, drawn at random from the perfect cell, and the difference is added to the initial-state shift. A defect's cell is aligned with the perfect one on the levels of the half of the atoms that lie furthest from the defect. The atoms described are any hydroxyl's O, the nearest metal to any H on metal and, where electrons are trapped, the nearby metal or pair of metals whose spheres gain most s electrons in r²SCAN. Beside an H, those must also match the metals that hold the electrons in our DFT code. If that leaves no O or no metal, the most changed one is added, which is that within 4 Å whose 1s level the defect moves most, up or down. In, Ga and Zn count as bonded to O within 2.65, 2.35 and 2.5 Å, and to H within 2.45, 2.2 and 2.25, and H to O within 1.3.", "film's_making": "The film is modelled by 8 cubic, periodic and stoichiometric cells of 168 atoms, with no surface and no hydrogen of their own. A learned potential cooled each from a melt, at 10 K/ps from 1,900 to 700 K, at no pressure. r²SCAN relaxed the cells to zero pressure, though a cube keeps a shear stress of about 1 GPa, and aged them: it put a vacancy (neutral, and +2) or a proton at each O, or a hydride beside each metal atom, relaxed, undid that and relaxed again, and kept any form that was over 0.04 eV lower with no O–O or metal–metal bond. A wider search can still find lower ones. A sputtered or ALD film isn't made so, and its structure may differ.", "known_errors": "An initial-state shift can have the wrong sign beside a defect: in our first 450 or so defects, r²SCAN's hole added 0.4 to 1.0 eV at a hydroxyl, and took 0.3 to 1.0 eV from a metal with trapped electrons, 0.2 ± 0.1 from a hydride's metal and 0.1 ± 0.2 from an O beside a vacancy. Beside a charged defect that was alone, with no free carriers, the shifts would be roughly 0.2 eV higher for each positive charge and lower for each negative one, which can be 100% of them, and that isn't added. The few drawn atoms leave the zero of the shifts with a hole unsure by about 0.04 eV, or 8% of a shift of 0.5 eV. In five defects' cells, a cutoff of 600 eV or four k-points moved r²SCAN's shifts by at most 0.01 eV, or 2% of their mean size. Between gases, such shifts were within about 5% of those of PySCF with all electrons, though each metal had only two or three gases. No larger cell was tried, and no second code has repeated a film.", "lab_check": "Against hydroxyls' measured O 1s shifts in eight crystalline hydroxides and oxyhydroxides, r²SCAN's were 14% (0.16 eV) off on average, mostly too small, which passes our bar of 25%. LAK's and HSE06's were 12% off. In amorphous InGaZnO₄, ZnGa₂O₄ and ZnAl₂O₄, seven separations of O 1s from a metal's line, less the same in that metal's own oxide, were 92% (0.23 eV) off in r²SCAN, which misses that bar, though the sources themselves scatter by 0.1 to 0.3 eV. The shifts of metal–metal bonds in GaSe and InSe had the right sign and were 33% too small, but are too few for a test. No shift at a vacancy or a hydride was checked.", "series": "XPS shifts: added H atoms in amorphous InGaZnO₄", "cell": {"name": "cell 1, site 77", "atoms_with_no_defect": "In24 Ga24 Zn24 O96", "side_Å": 12.93, "film's_density_g/cm³": 5.84}, "charge": "−1", "hydrogen_is": "H on metal", "atoms_within_4_Å_of_the_defect_or_described_below,_by_their_numbers_in_this_cell,_xyz_in_Å": "H 168: 0.00 0.00 0.00; Ga 34: 1.13 0.82 0.76; Ga 24: 0.71 0.17 -1.94; O 114: 1.64 -1.52 -1.24; O 121: -0.07 1.88 -1.75; O 107: 2.31 1.41 -0.58; O 102: -2.39 -1.27 0.64; O 109: 0.46 1.86 2.08; O 91: 2.32 -0.26 1.66; O 84: -0.62 -0.99 -2.67; O 144: -2.77 1.11 -0.92; Zn 71: -2.43 -0.26 -2.16; In 21: 0.07 -2.80 -1.68; Ga 46: -1.73 2.57 -1.24; Zn 49: -3.26 0.44 0.83; O 77: -0.63 -1.02 3.20; In 5: 2.94 -1.80 0.40; In 7: -1.40 -2.51 2.02; O 72: -0.49 -3.52 0.26; Zn 52: 1.53 3.01 -1.42; Zn 69: 0.53 0.62 3.57; In 15: -1.48 2.60 2.32; O 116: 1.96 0.30 -3.27; O 113: -1.64 3.59 0.30", "about_this_form": ["This form came from a search for H on metal, which usually isn't the lowest at this charge: in r²SCAN a hydroxyl beside a metal–metal bond is often lower."], "atoms": [{"line": "O 1s of atom 121", "is": "the most changed O within 4 Å", "neighbours_(and_how_many_O_each_metal_has)": "Ga at 1.86 Å (4 O), Ga at 1.88 Å (4 O), Zn at 1.98 Å (4 O)", "from_the_defect_Å": 2.56, "in_the_perfect_film": "Ga at 1.82 Å (4 O), Ga at 1.88 Å (4 O), Zn at 1.99 Å (4 O)", "moved_from_there_Å": 0.48, "initial-state_shift_in_r²SCAN_eV": -0.4, "of_which_the_change_from_the_perfect_film_eV": -0.35, "shift_with_the_hole_eV": {"r²SCAN": -0.25, "LAK": -0.24, "HSE06": -0.26}}, {"line": "Ga 2p of atom 34", "is": "the nearest metal to an H on metal", "neighbours": "O at 1.81, 1.84 and 1.88 Å; H at 1.59 Å; nearest metal Ga at 2.81 Å", "from_the_defect_Å": 1.59, "in_the_perfect_film": "O at 1.79, 1.85, 1.87 and 1.88 Å; nearest metal Ga at 2.83 Å", "moved_from_there_Å": 1.34, "initial-state_shift_in_r²SCAN_eV": -0.28, "of_which_the_change_from_the_perfect_film_eV": -0.1, "shift_with_the_hole_eV": {"r²SCAN": -0.39, "LAK": -0.42, "HSE06": -0.43}}], "other_atoms_within_4_Å": {"columns": "the atom (and its neighbours), its distance from the defect in Å, its initial-state shift in r²SCAN, and the change in that from the perfect film, in eV", "rows": ["Ga 24 (4 O and 1 H, was 4 O) 2.07 0.08 0.07", "O 114 (In2GaZn, was In2Ga) 2.56 -0.06 -0.28", "O 107 (Ga2Zn) 2.77 -0.25 -0.28", "O 102 (In2Zn) 2.78 -0.53 -0.02", "O 109 (InGaZn) 2.83 -0.23 0.10", "O 91 (InGaZn) 2.87 -0.47 -0.23", "O 84 (In2GaZn) 2.91 0.29 -0.08", "O 144 (GaZn2) 3.12 -0.63 -0.05", "Zn 71 (4 O) 3.26 -0.29 -0.04", "In 21 (5 O) 3.27 0.40 -0.10", "Ga 46 (4 O) 3.33 -0.38 0.00", "Zn 49 (4 O) 3.40 -0.41 -0.04", "O 77 (In2Zn2) 3.42 -0.46 0.00", "In 5 (5 O) 3.47 -0.34 -0.27", "In 7 (5 O) 3.51 0.12 0.06", "O 72 (In2Ga) 3.56 0.24 0.04", "Zn 52 (4 O) 3.66 -0.35 -0.14", "Zn 69 (4 O) 3.66 -0.09 0.19", "In 15 (6 O) 3.78 -0.19 0.07", "O 116 (InGaZn) 3.82 -0.61 -0.32", "O 113 (InGa2Zn) 3.96 -0.12 0.06"]}, "initial-state_shifts_in_r²SCAN_of_the_cell's_96_O": {"mean_change_from_the_perfect_film_of_the_12_within_4_Å_eV": -0.12, "greatest_eV": {"here": 0.78, "at_the_same_sites_in_the_perfect_film": 0.9}, "number_over_+0.8_eV": {"here": 0, "at_the_same_sites_in_the_perfect_film": 1}}, "rough_addition_to_the_shifts_beside_the_defect_if_it_were_alone,_with_no_background_or_free_carriers,_as_a_point_charge_in_the_film's_calculated_static_permittivity_eV": -0.2, "mean_seconds_for_one_hole_on_16_vCPUs,_with_the_last_two_starting_from_r²SCAN's_orbitals": {"the start in PBEsol": 328, "r²SCAN": 560, "LAK": 572, "HSE06": 2987}, "run_times": ["r²SCAN ground state, with core levels and field gradients, in VASP, 2 runs (168 to 169 atoms): 577 to 1,070 s each on 16 vCPUs (AMD EPYC).", "single points with a core hole in r²SCAN, then LAK, then HSE06, in VASP, 2 runs (169 atoms): 3,673 to 5,224 s each on 16 vCPUs (AMD EPYC).", "LAK ground state, with core levels and field gradients, in VASP (169 atoms): 922 s on 16 vCPUs (AMD EPYC).", "HSE06 ground state, with core levels and field gradients, in VASP (169 atoms): 3,138 s on 16 vCPUs (AMD EPYC)."]}